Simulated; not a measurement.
{"formula": "La3NiAg", "space_group": "C2/m", "property": "electric field gradients and quadrupole couplings", "method": {"name": "r²SCAN", "program": "our DFT code", "known_error": "In our tests on 74 crystals, none a known magnet or with a U, 83 quadrupole couplings lay typically 10% from the measured ones, but small ones can be far off, and in four salts with nearly degenerate d orbitals Fe's Mössbauer splittings were mostly 1.6 to 3 times too large."}, "notes": ["The gradients are for atoms at rest. Vzz is the tensor's principal value of largest size. A coupling is the size of eQVzz/h, for the isotope's tabulated quadrupole moment Q (Stone, IAEA, INDC(NDS)-0833, 2021). A site's number counts its element's sites in the structure's order.", "The gradient at Ni is less sure than the known error says. In our repeats of gradients over 0.3 × 10²¹ V/m² that passed our other checks, our DFT code's and VASP's sizes differed by over a quarter at 17 of 48 sites of Ni and 12 of 44 of Ir, against 4% of all others.", "The gradients are those of the magnetic state, whose order, uneven filling of the orbitals or slight distortion can give a site a gradient or an asymmetry that the structure's symmetry forbids. Where it makes a site's atoms differ, the largest is given. An NQR line leaves out the hyperfine field of that order, which would split it.", "The remaining notes are on the crystal's structure and ground state.", "r²SCAN can give a metal moments that are too large, or that the real one lacks, and can choose the wrong order."], "caution": "Some of these results are doubtful; see the notes after them.", "structure": {"cell": {"a": 16.497, "b": 4.003, "c": 8.704, "beta": 95.84}, "sites": [["La", "4i", 0.0566, 0, 0.3054], ["La", "4i", 0.2427, 0, 0.6964], ["La", "4i", 0.3909, 0, 0.039], ["Ni", "4i", 0.216, 0, 0.0657], ["Ag", "4i", 0.4118, 0, 0.4186]], "relaxed_in": "r²SCAN", "starting_structure": "a calculated one from the Alexandria database"}, "values": {"sites": {"La1": {"Vzz_1e21_V_per_m2": 5.13, "asymmetry": 0.35, "Vzz_axis": "at 44° to its shortest bond (to Ag)", "isotope": "139La", "quadrupole_coupling_size_MHz": 25.6, "highest_NQR_line_MHz": 5.41}, "La2": {"Vzz_1e21_V_per_m2": 2.59, "asymmetry": 0.7, "Vzz_axis": "at 64° to its shortest bond (to Ni)", "isotope": "139La", "quadrupole_coupling_size_MHz": 12.9, "highest_NQR_line_MHz": 2.62}, "La3": {"Vzz_1e21_V_per_m2": -1.47, "asymmetry": 0.75, "Vzz_axis": "at 51° to its shortest bond (to Ni)", "isotope": "139La", "quadrupole_coupling_size_MHz": 7.31, "highest_NQR_line_MHz": 1.47}, "Ni": {"Vzz_1e21_V_per_m2": -7.0, "asymmetry": 0.81, "isotope": "61Ni", "quadrupole_coupling_size_MHz": 27.4, "highest_NQR_line_MHz": 15.1}, "Ag": {"Vzz_1e21_V_per_m2": -7.82, "asymmetry": 0.45}}}, "ground_state": {"method": "r²SCAN", "program": "our DFT code", "energy_above_hull_meV_per_atom": 14, "magnetic_order": "ferromagnetic"}, "notes_on_the_results": {"notes": ["At Ni and Ag, a coarser mesh of k-points may change the gradient by up to a quarter, or by 0.04 × 10²¹ V/m² where it is small.", "Where the asymmetry is near 1, Vzz's sign and axis say little."]}, "run_times": {"this_property": ["Our DFT code, r²SCAN single point with electric field gradients, 2 runs (10 atoms, spin-polarised): 2.2 min (768 k-points) and 3.5 min (1,470 k-points) on 16 vCPUs (AMD EPYC)."]}}